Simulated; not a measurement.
{"material": "amorphous SiO₂/largely crystalline HfO₂ with an oxide layer of 75% Sc and 25% Mg", "family": "dipole layers between amorphous silica and largely crystalline hafnia", "design": {"dopant": "Mg", "codopant": "Sc", "share": 75}, "added_cations_1e14_per_cm2": {"Mg": 1.81, "Sc": 5.44}, "method": "Learned potentials made this structure. NEP89 quenched the two films, and PET-MAD relaxed them, and then, with every mass set to 25 u, melted the middle of the stack at 5000 K, held it at 3200 K for 4.5 ps, cooled it to 1400 K in 9 ps and then to 100 K, and relaxed it. r²SCAN at 500 eV (PAW, Γ point, dipole correction) then relaxed it for up to 12 steps, towards 0.12 eV/Å. Atoms tagged 0 stayed where the potentials put them, and those tagged 2 moved as one body. The undoped stacks' and crystalline oxides' values were calculated beforehand in the DFT code, with the same PAW files. A threshold shift is the vacuum step of a blank, which is the same stack with a layer of HfO₂, less this stack's.", "check_against_measurements": "This method missed its check: for six elements, differences between mean shifts were 0.32 V off, where 0.25 was allowed and predicting no change gives 0.44. That supports a large change's direction, and not its size. The other quantities are unchecked. Measured with Sc alone, in other stacks: −0.05 V for a whole film of its oxide, with fixed charge taken out (Adachi et al., ECS Transactions 11(4), 157, 2007).", "limits": "There is no silicon channel, gate metal or fixed charge, and the layer was put at the interface by hand. The potentials have no explicit long-range electrostatics. PET-MAD's energies favour large dipoles more than r²SCAN's do, so it probably exaggerates differences between layers. The slab's free faces can set its gap. The melt's height is fixed by an assumed volume for each oxide, which the added thickness mostly repeats.", "note": "This is one small glass. Its step scatters from glass to glass by 0.6 to 1.2 V, depending on the layer, so only the mean of many is a prediction. A state's shares are as the DFT code divides it among the atoms, and another division would give other shares.", "zero_of_the_shifts": "The blank only adds HfO₂ to HfO₂, which should shift nothing, yet its vacuum step lies 0.26 ± 0.05 V from that of the stack with no layer, for an unknown cause. So the zero of these shifts is unsure by about that much, and those from the blank were mostly more negative than the measured ones. This layer's mean shift is negative from the blank and positive from the stack with no layer, so the calculation doesn't show which way it moves a threshold.", "threshold_shift_of_all_cells_V": {"mean": -0.183, "standard_error": 0.07, "cells": 128, "mean_from_the_stack_with_no_layer": 0.082}, "r2SCAN": {"vacuum_step_hafnia_less_silica_eV": -1.766, "slab_gap_eV": 3.847, "highest_filled_state_shares": {"Si": 0.03, "O": 0.95, "Hf": 0.0, "Sc": 0.02, "Mg": 0.0}, "lowest_empty_state_shares": {"Si": 0.0, "O": 0.41, "Hf": 0.59, "Sc": 0.0, "Mg": 0.0}, "threshold_shift_V": -0.146, "largest_force_left_eV_per_angstrom": 0.085, "dopants": {"Mg": {"effective_coordination_number": 4.15, "oxygen_bond_angstrom": 1.982, "share_of_its_oxygens_on_Si": 0.62, "share_of_its_oxygens_on_Hf": 0.5}, "Sc": {"effective_coordination_number": 5.11, "oxygen_bond_angstrom": 2.083, "share_of_its_oxygens_on_Si": 0.56, "share_of_its_oxygens_on_Hf": 0.52}}, "Si_O_Si_bridges": 39, "oxygens_on_one_Si": 18, "O_O_bonds": 0}, "structure_from_the_learned_potentials": {"cell_angstrom": [10.5, 10.5, 28.0], "elements": "Si Si O O O O Si Si O Si Si Si O O Si O O O O O Si Si Si O Si Si O O Si Si O Si O O O O O Si Si O O O O O O O O O O O Si O Si O O O Si O O O Si O O O O O O O O Si Si O O O O O O O O Hf Hf O Hf Hf O O Hf O O Hf Hf O O O Hf O O O O O O O Hf O O Hf Hf Hf Hf O O Hf Hf O O O Hf Hf O O O O O O Hf O O Hf Hf O O O O Hf O O Hf O O O Hf O Hf O O Sc O O Sc O Sc O Sc Sc Mg O O O O Sc O O Mg", "tags": "0101000101110111110101010110000011101111000110111011010110100001100110101222221122222221122112121212111111122221122122211121221212122111112211111111111111111111111", "positions_angstrom": [[0.085, 1.847, 6.22], [1.022, 8.147, 9.272], [5.733, 1.923, 8.883], [1.833, 1.006, 10.308], [9.48, 2.924, 5.589], [9.494, 8.159, 6.16], [8.336, 3.964, 6.216], [2.09, 10.236, 11.312], [6.788, 7.422, 5.93], [3.248, 3.775, 11.382], [6.969, 1.804, 9.926], [4.635, 8.563, 11.135], [6.843, 3.628, 5.641], [2.069, 7.642, 13.41], [5.574, 10.484, 15.023], [0.937, 6.033, 14.997], [4.719, 7.988, 9.632], [5.228, 3.999, 15.896], [8.656, 5.58, 6.112], [5.773, 1.224, 14.047], [0.212, 9.227, 6.511], [0.741, 2.169, 10.821], [4.4, 2.756, 8.488], [8.094, 6.15, 10.773], [8.275, 7.118, 6.592], [8.68, 7.304, 9.738], [3.676, 9.842, 11.258], [4.267, 8.167, 5.149], [3.259, 9.254, 5.899], [3.869, 7.798, 8.267], [1.657, 8.867, 5.788], [5.261, 3.991, 5.902], [8.512, 1.805, 13.357], [0.088, 1.357, 14.77], [1.334, 8.94, 10.654], [4.216, 2.88, 5.277], [4.387, 3.324, 12.45], [9.473, 2.509, 14.437], [8.083, 5.815, 12.394], [3.703, 3.444, 9.825], [1.594, 2.156, 5.671], [10.28, 0.24, 6.024], [2.362, 7.375, 8.695], [4.297, 7.405, 12.251], [6.086, 8.864, 11.7], [8.092, 7.309, 8.212], [8.333, 1.53, 9.12], [2.846, 5.356, 11.783], [6.963, 3.089, 10.859], [3.715, 9.208, 7.47], [10.143, 5.412, 14.326], [8.279, 8.794, 10.264], [5.203, 6.975, 5.828], [9.653, 5.96, 12.868], [8.313, 3.641, 7.796], [8.396, 9.505, 12.772], [7.5, 9.581, 11.447], [0.012, 2.103, 7.822], [10.299, 7.128, 9.61], [4.516, 6.73, 7.268], [3.172, 1.799, 5.948], [5.078, 5.465, 5.202], [3.427, 1.845, 7.559], [1.778, 3.114, 11.652], [10.281, 3.201, 9.936], [3.462, 0.288, 5.392], [4.916, 3.97, 7.515], [8.675, 0.738, 17.233], [6.949, 0.584, 11.045], [9.313, 2.744, 8.69], [3.083, 6.489, 12.919], [0.502, 9.185, 8.13], [9.892, 8.835, 14.966], [4.318, 4.37, 21.038], [1.842, 2.615, 22.796], [4.651, 6.12, 22.85], [9.901, 2.613, 22.851], [1.842, 6.118, 22.797], [2.907, 7.694, 16.777], [1.378, 7.968, 15.283], [3.208, 9.617, 21.323], [7.091, 9.619, 22.795], [5.796, 7.866, 22.425], [0.544, 4.362, 22.426], [4.318, 0.868, 21.039], [1.791, 7.868, 20.837], [0.544, 7.864, 22.424], [2.996, 9.398, 19.098], [5.283, 5.38, 18.318], [0.547, 0.863, 22.426], [8.459, 9.616, 21.323], [0.548, 2.283, 18.393], [5.728, 2.478, 18.317], [9.571, 0.865, 21.038], [3.985, 2.801, 17.17], [7.041, 7.864, 20.838], [8.47, 2.948, 15.62], [1.842, 9.615, 22.796], [0.305, 7.61, 17.111], [7.092, 6.119, 22.797], [8.922, 5.922, 15.355], [3.98, 9.983, 15.243], [6.692, 4.199, 18.84], [2.959, 2.763, 19.146], [2.935, 4.545, 17.14], [1.655, 7.722, 18.721], [1.592, 4.431, 18.681], [3.207, 6.12, 21.323], [5.794, 0.866, 22.425], [4.65, 9.616, 22.85], [7.089, 2.615, 22.795], [4.254, 9.524, 17.413], [9.804, 9.568, 17.057], [9.902, 6.114, 22.848], [1.791, 4.367, 20.84], [5.69, 9.788, 18.922], [8.458, 2.613, 21.324], [8.458, 6.114, 21.323], [4.648, 2.62, 22.851], [8.213, 9.598, 19.174], [0.022, 4.454, 17.318], [0.314, 6.148, 19.105], [9.568, 4.362, 21.039], [8.164, 2.569, 19.176], [3.208, 2.619, 21.323], [7.041, 0.866, 20.839], [3.253, 0.885, 17.445], [5.793, 4.368, 22.427], [9.405, 6.102, 17.59], [7.038, 4.368, 20.84], [8.018, 6.256, 19.168], [1.791, 0.869, 20.838], [9.569, 7.865, 21.036], [6.937, 8.063, 18.721], [6.146, 6.402, 15.498], [2.834, 6.146, 19.201], [7.026, 0.785, 18.526], [0.473, 9.692, 18.698], [4.32, 7.868, 21.036], [9.901, 9.614, 22.85], [1.751, 0.804, 18.778], [7.902, 4.561, 17.337], [4.481, 6.07, 16.658], [5.346, 7.799, 17.488], [3.106, 2.403, 15.326], [9.957, 0.166, 13.142], [1.67, 10.476, 12.9], [3.838, 5.866, 14.248], [8.052, 7.986, 14.768], [5.888, 0.282, 16.645], [7.155, 4.651, 15.366], [7.401, 4.481, 13.163], [6.678, 2.494, 12.691], [2.199, 0.724, 14.876], [3.982, 3.808, 14.297], [6.337, 9.078, 14.67], [7.314, 7.008, 13.158], [10.206, 1.229, 11.582], [8.258, 8.051, 17.06], [9.319, 2.79, 17.478], [10.336, 3.833, 14.094], [1.284, 9.925, 16.167], [5.537, 7.379, 13.839]]}, "structure_after_r2SCAN": {"cell_angstrom": [10.5, 10.5, 28.0], "elements": "Si Si O O O O Si Si O Si Si Si O O Si O O O O O Si Si Si O Si Si O O Si Si O Si O O O O O Si Si O O O O O O O O O O O Si O Si O O O Si O O O Si O O O O O O O O Si Si O O O O O O O O Hf Hf O Hf Hf O O Hf O O Hf Hf O O O Hf O O O O O O O Hf O O Hf Hf Hf Hf O O Hf Hf O O O Hf Hf O O O O O O Hf O O Hf Hf O O O O Hf O O Hf O O O Hf O Hf O O Sc O O Sc O Sc O Sc Sc Mg O O O O Sc O O Mg", "tags": "0101000101110111110101010110000011101111000110111011010110100001100110101222221122222221122112121212111111122221122122211121221212122111112211111111111111111111111", "positions_angstrom": [[0.085, 1.847, 6.22], [1.029, 8.158, 9.266], [5.733, 1.923, 8.883], [1.929, 1.038, 10.254], [9.48, 2.924, 5.589], [9.494, 8.159, 6.16], [8.336, 3.964, 6.216], [2.097, 10.265, 11.274], [6.788, 7.422, 5.93], [3.211, 3.818, 11.317], [6.996, 1.814, 9.868], [4.642, 8.599, 11.08], [6.843, 3.628, 5.641], [2.076, 7.776, 13.239], [5.554, 10.595, 14.831], [0.915, 6.276, 14.843], [4.759, 8.018, 9.59], [5.237, 4.077, 15.681], [8.656, 5.58, 6.112], [5.799, 1.315, 13.853], [0.212, 9.227, 6.511], [0.774, 2.148, 10.742], [4.4, 2.756, 8.488], [8.052, 6.169, 10.662], [8.275, 7.118, 6.592], [8.694, 7.338, 9.707], [3.682, 9.866, 11.243], [4.267, 8.167, 5.149], [3.259, 9.254, 5.899], [3.869, 7.798, 8.267], [1.657, 8.867, 5.788], [5.261, 3.991, 5.902], [8.603, 1.971, 13.114], [0.116, 1.576, 14.6], [1.341, 8.971, 10.632], [4.216, 2.88, 5.277], [4.404, 3.424, 12.342], [9.507, 2.714, 14.214], [8.08, 5.914, 12.271], [3.659, 3.474, 9.773], [1.594, 2.156, 5.671], [10.28, 0.24, 6.024], [2.362, 7.375, 8.695], [4.302, 7.393, 12.134], [6.077, 8.921, 11.668], [8.092, 7.309, 8.212], [8.349, 1.501, 9.066], [2.768, 5.39, 11.724], [7.035, 3.14, 10.741], [3.715, 9.208, 7.47], [10.15, 5.615, 14.159], [8.304, 8.819, 10.266], [5.203, 6.975, 5.828], [9.654, 6.147, 12.7], [8.313, 3.641, 7.796], [8.364, 9.594, 12.754], [7.492, 9.631, 11.403], [0.012, 2.103, 7.822], [10.31, 7.142, 9.615], [4.516, 6.73, 7.268], [3.172, 1.799, 5.948], [5.078, 5.465, 5.202], [3.427, 1.845, 7.559], [1.768, 3.102, 11.629], [10.277, 3.207, 9.935], [3.462, 0.288, 5.392], [4.916, 3.97, 7.515], [8.632, 0.92, 16.977], [6.963, 0.625, 11.003], [9.313, 2.744, 8.69], [3.04, 6.561, 12.815], [0.502, 9.185, 8.13], [9.936, 9.108, 14.788], [4.275, 4.539, 20.778], [1.798, 2.784, 22.536], [4.607, 6.289, 22.59], [9.857, 2.782, 22.59], [1.798, 6.286, 22.537], [2.865, 7.887, 16.556], [1.358, 8.214, 15.084], [3.164, 9.786, 21.063], [7.047, 9.788, 22.534], [5.752, 8.035, 22.164], [0.501, 4.531, 22.166], [4.275, 1.037, 20.779], [1.747, 8.037, 20.577], [0.5, 8.033, 22.164], [2.962, 9.561, 18.864], [5.193, 5.396, 18.063], [0.503, 1.032, 22.166], [8.415, 9.785, 21.063], [0.537, 2.413, 18.094], [5.718, 2.609, 18.115], [9.527, 1.034, 20.778], [3.987, 2.978, 16.986], [6.997, 8.033, 20.577], [8.461, 3.131, 15.36], [1.798, 9.784, 22.536], [0.257, 7.805, 16.891], [7.049, 6.288, 22.537], [8.908, 6.109, 15.158], [3.955, 10.121, 15.057], [6.682, 4.344, 18.593], [2.917, 2.942, 18.905], [2.871, 4.703, 16.879], [1.612, 7.892, 18.48], [1.561, 4.593, 18.419], [3.164, 6.288, 21.063], [5.75, 1.035, 22.165], [4.606, 9.785, 22.59], [7.045, 2.784, 22.535], [4.233, 9.67, 17.212], [9.739, 9.738, 16.955], [9.858, 6.283, 22.588], [1.747, 4.536, 20.58], [5.679, 9.935, 18.7], [8.414, 2.782, 21.064], [8.414, 6.283, 21.063], [4.604, 2.789, 22.591], [8.213, 9.757, 18.894], [-0.01, 4.616, 17.078], [0.281, 6.313, 18.86], [9.525, 4.531, 20.779], [8.153, 2.729, 18.928], [3.164, 2.788, 21.063], [6.997, 1.035, 20.579], [3.316, 1.051, 17.268], [5.749, 4.537, 22.166], [9.382, 6.266, 17.345], [6.995, 4.537, 20.58], [7.972, 6.419, 18.911], [1.747, 1.038, 20.578], [9.526, 8.034, 20.776], [6.911, 8.219, 18.466], [6.066, 6.516, 15.339], [2.807, 6.316, 18.935], [6.989, 0.949, 18.271], [0.416, 9.827, 18.58], [4.276, 8.037, 20.776], [9.857, 9.783, 22.59], [1.72, 0.928, 18.492], [7.894, 4.713, 17.104], [4.387, 6.223, 16.457], [5.272, 7.899, 17.343], [3.088, 2.56, 15.167], [9.961, 0.268, 13.08], [1.675, 10.525, 12.866], [3.756, 5.961, 14.168], [8.097, 8.221, 14.513], [5.887, 0.413, 16.435], [7.113, 4.816, 15.18], [7.422, 4.588, 13.032], [6.701, 2.62, 12.569], [2.182, 0.904, 14.762], [3.956, 3.942, 14.147], [6.302, 9.18, 14.516], [7.309, 7.105, 13.029], [10.26, 1.095, 11.391], [8.212, 8.221, 16.809], [9.3, 2.943, 17.216], [10.376, 4.041, 13.916], [1.28, 10.17, 16.151], [5.538, 7.489, 13.698]]}, "run_times": ["melt and quench of 2 cells with the learned potential PET-MAD, 64 runs (163 atoms): 2,967 to 6,470 s each on 4 vCPUs (AMD EPYC, Intel Xeon).", "r²SCAN relaxation, 128 runs (163 atoms): 99 to 826 s each on 16 vCPUs (AMD EPYC, Intel Xeon).", "HSE06 single point, 4 runs (163 atoms): 669 to 952 s each on 16 vCPUs (Intel Xeon)."]}